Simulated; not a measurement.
{"formula": "Y2Ir2O7", "space_group": "Fd-3m", "property": "a calculation that gave no result", "of": {"calculation": "the phonons' Boltzmann equation", "settings": {"functional": "r2SCAN", "temperature": 300, "grain": 100}}, "method": {"name": "the phonons' Boltzmann equation, for the crystal as relaxed in r²SCAN", "program": "dft"}, "notes": ["The remaining notes are on the crystal's structure and ground state.", "Without a U, r²SCAN can turn an insulating oxide or halide with moments into a metal.", "The magnetic orders were compared without spin–orbit coupling, which is strong on Ir, and can change which is lowest.", "r²SCAN can give a metal moments that are too large, or that the real one lacks, and can choose the wrong order."], "caution": "The crystal's structure or ground state is in some doubt; see the notes after the results.", "structure": {"origin_choice": 2, "cell": {"a": 10.164}, "sites": [["Y", "16c", 0, 0, 0], ["Ir", "16d", 0.5, 0.5, 0.5], ["O", "8a", 0.125, 0.125, 0.125], ["O", "48f", 0.4128, 0.125, 0.125]], "relaxed_in": "r²SCAN", "starting_structure": "a calculated one from the Materials Project"}, "ground_state": {"method": "r²SCAN", "program": "dft", "energy_above_hull_meV_per_atom": 0, "magnetic_order": "ferromagnetic"}, "notes_on_the_results": {"notes": ["The conductivity isn't settled, since in 2 of the 16 pairs of displaced supercells the electrons settled with other magnetic moments than the crystal's at rest. The supercells have other k-points and another smearing than the ground state, which can change a metal's moments too.", "The remaining notes are on the crystal's structure and ground state.", "The Ir ions lie on a symmetry axis and, by a rough count from the net moment, may have their d level partly filled, and no run started from a Jahn–Teller distortion that alternates from ion to ion. So r²SCAN could have missed a gap that needs such a distortion, or an order of the orbitals or charges.", "Spin–orbit coupling takes the ground state's density of states at the Fermi level from 0.25 to 0.39 per eV per atom.", "Spin–orbit coupling takes the ground state's largest spin moment from 0.50 to 0.26 μB."]}, "run_times": {"this_calculation": ["Drawing of randomly displaced supercells: 1 s on 4 vCPUs (AMD EPYC).", "r²SCAN single point, 34 runs (spin-polarised): from 4.8 min (66 atoms, 32 k-points) to 24 min (88 atoms, 32 k-points) on 16 vCPUs, summing to 7.4 h.", "r²SCAN single point, 2 runs (110 atoms, 50 k-points, spin-polarised): 13 to 17 min each on 32 vCPUs (AMD EPYC).", "Together these used 135 vCPU-hours."]}}